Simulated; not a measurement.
{"material": "amorphous SiO₂/largely crystalline HfO₂ with an oxide layer of 75% Dy and 25% Sm", "family": "dipole layers between amorphous silica and largely crystalline hafnia", "design": {"dopant": "Dy", "codopant": "Sm", "share": 25}, "added_cations_1e14_per_cm2": {"Dy": 5.44, "Sm": 1.81}, "method": "Learned potentials made this structure. NEP89 quenched the two films, and PET-MAD relaxed them, and then, with every mass set to 25 u, melted the middle of the stack at 5000 K, held it at 3200 K for 4.5 ps, cooled it to 1400 K in 9 ps and then to 100 K, and relaxed it. r²SCAN in our DFT code at 500 eV (PAW, Γ point, dipole correction) then relaxed it for up to 12 steps, towards 0.12 eV/Å. Atoms tagged 0 stayed where the potentials put them, and those tagged 2 moved as one body. The undoped stacks' and crystalline oxides' values were calculated beforehand in our DFT code, with the same PAW files. A threshold shift is the vacuum step of a blank, which is the same stack with a layer of HfO₂, less this stack's. The learned potential is poor for open 4f shells, so it melted Y in place of Dy, and only the DFT relaxation tells the two apart. There Dy is trivalent, with its 4f electrons held in the core, so their levels are left out of the gap. The learned potential is poor for open 4f shells, so it melted Y in place of Sm, and only the DFT relaxation tells the two apart. There Sm is trivalent, with its 4f electrons held in the core, so their levels are left out of the gap.", "check_against_measurements": "This method missed its check: for six elements, differences between mean shifts were 0.32 V off, where 0.25 was allowed and predicting no change gives 0.44. That supports a large change's direction, and not its size. The other quantities are unchecked. Measured with Dy alone, in other stacks: about −0.25 V from a 1 nm cap, of which an unknown share reached the interface (Van Elshocht et al., Journal of Vacuum Science and Technology B 27, 209, 2009). No measured shift was compared for Sm.", "limits": "There is no silicon channel, gate metal or fixed charge, and the layer was put at the interface by hand. The potentials have no explicit long-range electrostatics. PET-MAD's energies favour large dipoles more than r²SCAN's do, so it probably exaggerates differences between layers. The slab's free faces can set its gap. The melt's height is fixed by an assumed volume for each oxide, which the added thickness mostly repeats.", "note": "This is one small glass. Its step scatters from glass to glass by 0.6 to 1.2 V, depending on the layer, so only the mean of many is a prediction. A state's shares are as our DFT code divides it among the atoms, and another division would give other shares.", "caution": "Some of these results are doubtful; see the notes after them.", "zero_of_the_shifts": "The blank only adds HfO₂ to HfO₂, which should shift nothing, yet its vacuum step lies 0.26 ± 0.05 V from that of the stack with no layer, for an unknown cause. So the zero of these shifts is unsure by about that much, and those from the blank were mostly more negative than the measured ones.", "threshold_shift_of_all_cells_V": {"mean": -0.396, "standard_error": 0.062, "cells": 128, "mean_from_the_stack_with_no_layer": -0.131}, "r2SCAN": {"vacuum_step_hafnia_less_silica_eV": -2.237, "slab_gap_eV": 3.389, "highest_filled_state_shares": {"O": 0.92, "Si": 0.04, "Hf": 0.0, "Dy": 0.01, "Sm": 0.04}, "lowest_empty_state_shares": {"O": 0.39, "Si": 0.0, "Hf": 0.61, "Dy": 0.0, "Sm": 0.0}, "threshold_shift_V": 0.234, "largest_force_left_eV_per_angstrom": 0.065, "dopants": {"Dy": {"effective_coordination_number": 5.36, "oxygen_bond_angstrom": 2.267, "share_of_its_oxygens_on_Si": 0.4, "share_of_its_oxygens_on_Hf": 0.64}, "Sm": {"effective_coordination_number": 4.59, "oxygen_bond_angstrom": 2.281, "share_of_its_oxygens_on_Si": 0.9, "share_of_its_oxygens_on_Hf": 0.2}}, "Si_O_Si_bridges": 40, "oxygens_on_one_Si": 16, "O_O_bonds": 0}, "structure_from_the_learned_potentials": {"cell_angstrom": [10.5, 10.5, 30.0], "elements": "O O Si O Si Si Si O O O O Si O O O O O O O Si O Si O Si O Si Si O O Si O Si O O O O O Si O O Si O Si Si O O Si O O O O Si Si O O O Si O Si O O O O O O O O Si O Si Si O Hf O O Hf O Hf O O Hf O Hf O O O O O Hf Hf O O Hf O O O O Hf O O Hf O O O O O O O Hf Hf O O O O Hf O Hf O Hf Hf O O Hf Hf Hf O O Hf O O Hf O Hf O O O O Hf O Hf O O O O O O Dy Dy Dy Dy O O O Dy Dy Sm O O Sm O O O O O", "tags": "01110001101101101001010101101101101111000100010111111011000110001001110122111111122221211221121121211211112212212122222112221121222221112211212111111111111111111111", "positions_angstrom": [[1.367, 3.552, 9.254], [0.882, 5.505, 10.807], [6.722, 5.104, 9.833], [7.889, 8.024, 13.923], [2.68, 0.043, 7.458], [1.785, 3.06, 7.757], [7.221, 2.867, 6.142], [3.953, 1.382, 11.613], [6.695, 8.603, 11.328], [1.906, 1.447, 7.69], [8.929, 10.069, 11.164], [5.485, 7.569, 11.457], [5.672, 4.278, 8.845], [0.591, 0.029, 16.135], [5.371, 7.246, 13.04], [3.459, 10.0, 8.804], [1.348, 4.227, 14.616], [0.466, 3.497, 6.832], [2.461, 7.602, 8.784], [2.24, 5.021, 15.75], [6.526, 1.433, 5.741], [1.76, 7.517, 14.34], [8.234, 2.994, 7.494], [7.371, 9.966, 10.793], [9.153, 5.465, 6.764], [6.389, 7.571, 14.298], [8.683, 2.286, 14.468], [6.089, 9.77, 6.975], [6.572, 0.749, 11.314], [5.362, 1.176, 12.338], [8.081, 5.749, 9.083], [10.317, 9.234, 11.043], [9.724, 3.449, 10.616], [5.876, 3.805, 6.355], [7.674, 1.367, 17.388], [5.006, 10.413, 13.377], [5.815, 6.22, 10.615], [0.777, 3.894, 10.684], [10.291, 7.312, 8.078], [7.688, 7.738, 7.553], [4.943, 3.433, 7.666], [10.152, 2.277, 15.204], [8.811, 6.591, 7.885], [9.366, 3.856, 6.612], [3.839, 0.305, 6.311], [4.038, 8.27, 10.946], [5.399, 0.698, 6.707], [1.366, 3.195, 12.04], [10.135, 6.627, 18.807], [5.928, 8.658, 15.477], [9.918, 7.671, 11.313], [0.068, 6.342, 11.939], [8.738, 3.943, 11.795], [5.242, 8.067, 8.765], [7.293, 4.198, 11.081], [9.365, 5.333, 12.44], [3.756, 8.474, 9.336], [8.5, 3.417, 5.223], [6.584, 8.789, 8.142], [1.979, 1.715, 14.202], [0.376, 7.728, 15.206], [1.533, 9.385, 7.162], [3.312, 3.668, 7.455], [7.314, 9.8, 9.191], [8.752, 2.806, 12.935], [0.505, 9.265, 9.555], [5.182, 1.82, 7.898], [1.017, 1.5, 15.599], [7.833, 3.436, 15.246], [2.11, 3.286, 13.479], [1.046, 8.33, 8.341], [0.783, 9.84, 12.144], [8.394, 9.571, 23.243], [4.896, 0.506, 24.77], [8.42, 6.84, 20.74], [7.123, 3.225, 17.133], [1.295, 6.79, 20.693], [4.717, 5.223, 19.535], [8.282, 9.282, 21.039], [4.838, 9.299, 21.014], [10.161, 2.802, 20.698], [10.141, 5.439, 22.962], [1.389, 4.32, 23.247], [3.144, 0.183, 22.958], [3.142, 5.43, 22.952], [5.487, 2.568, 16.016], [10.144, 0.188, 22.95], [6.484, 6.255, 19.163], [1.365, 5.389, 19.217], [6.644, 6.906, 24.344], [1.392, 0.505, 24.771], [3.056, 9.192, 18.966], [3.906, 2.57, 17.355], [1.389, 2.947, 24.721], [4.597, 0.516, 17.149], [1.298, 5.302, 17.07], [4.888, 2.948, 24.725], [8.489, 5.321, 19.405], [3.141, 2.904, 22.765], [7.441, 3.56, 19.134], [6.91, 2.556, 20.721], [8.391, 5.758, 24.777], [2.585, 8.834, 14.127], [1.183, 1.607, 20.173], [10.182, 9.542, 19.052], [1.405, 9.249, 21.154], [10.142, 8.161, 22.764], [6.642, 8.16, 22.76], [6.579, 7.842, 20.672], [10.143, 6.909, 24.349], [4.893, 5.757, 24.766], [3.196, 6.446, 19.059], [10.144, 2.912, 22.763], [8.461, 4.102, 21.21], [3.144, 6.903, 24.34], [3.143, 8.156, 22.756], [10.144, 1.655, 24.345], [6.644, 0.187, 22.953], [6.644, 1.653, 24.348], [2.898, 2.673, 20.647], [6.177, 0.986, 19.848], [8.394, 0.505, 24.771], [1.393, 9.57, 23.242], [3.143, 1.653, 24.349], [10.157, 8.159, 20.557], [4.895, 3.729, 20.978], [8.392, 8.2, 24.717], [3.05, 7.953, 20.628], [4.892, 8.198, 24.714], [8.395, 2.947, 24.719], [4.892, 4.315, 23.246], [6.644, 5.434, 22.955], [8.393, 4.322, 23.249], [6.308, 6.146, 15.156], [3.577, 3.834, 13.328], [8.102, 5.294, 17.337], [1.395, 8.199, 24.715], [4.894, 9.569, 23.242], [3.579, 1.429, 19.24], [4.8, 10.258, 19.013], [1.395, 5.758, 24.772], [8.668, 1.518, 20.513], [6.638, 2.908, 22.768], [2.941, 3.908, 19.05], [1.19, 6.742, 13.018], [2.697, 6.448, 15.158], [9.307, 9.295, 14.962], [9.866, 6.386, 16.592], [1.461, 0.124, 18.415], [8.162, 10.447, 18.985], [10.195, 4.078, 19.164], [5.306, 3.939, 18.054], [6.412, 8.906, 18.817], [6.697, 7.271, 17.092], [5.953, 0.46, 15.231], [5.368, 4.115, 14.373], [8.587, 8.193, 16.753], [1.923, 1.998, 16.896], [2.77, 10.408, 12.718], [8.144, 0.74, 14.596], [1.425, 4.083, 21.111], [4.828, 6.725, 21.001], [5.94, 2.271, 13.387], [3.55, 4.166, 16.078]]}, "structure_after_r2SCAN": {"cell_angstrom": [10.5, 10.5, 30.0], "elements": "O O Si O Si Si Si O O O O Si O O O O O O O Si O Si O Si O Si Si O O Si O Si O O O O O Si O O Si O Si Si O O Si O O O O Si Si O O O Si O Si O O O O O O O O Si O Si Si O Hf O O Hf O Hf O O Hf O Hf O O O O O Hf Hf O O Hf O O O O Hf O O Hf O O O O O O O Hf Hf O O O O Hf O Hf O Hf Hf O O Hf Hf Hf O O Hf O O Hf O Hf O O O O Hf O Hf O O O O O O Dy Dy Dy Dy O O O Dy Dy Sm O O Sm O O O O O", "tags": "01110001101101101001010101101101101111000100010111111011000110001001110122111111122221211221121121211211112212212122222112221121222221112211212111111111111111111111", "positions_angstrom": [[1.367, 3.552, 9.254], [0.878, 5.456, 10.845], [6.714, 5.116, 9.816], [7.897, 7.971, 13.841], [2.68, 0.043, 7.458], [1.785, 3.06, 7.757], [7.221, 2.867, 6.142], [3.965, 1.397, 11.524], [6.648, 8.653, 11.344], [1.906, 1.447, 7.69], [8.914, 10.054, 11.146], [5.474, 7.582, 11.439], [5.672, 4.278, 8.845], [0.512, -0.011, 16.047], [5.361, 7.201, 13.009], [3.459, 10.0, 8.804], [1.242, 4.212, 14.526], [0.466, 3.497, 6.832], [2.461, 7.602, 8.784], [2.122, 4.983, 15.678], [6.526, 1.433, 5.741], [1.701, 7.528, 14.323], [8.234, 2.994, 7.494], [7.36, 9.986, 10.779], [9.153, 5.465, 6.764], [6.394, 7.573, 14.245], [8.632, 2.264, 14.408], [6.089, 9.77, 6.975], [6.596, 0.797, 11.265], [5.355, 1.167, 12.263], [8.081, 5.749, 9.083], [10.26, 9.168, 11.02], [9.66, 3.468, 10.549], [5.876, 3.805, 6.355], [7.588, 1.353, 17.32], [5.017, 10.376, 13.269], [5.816, 6.253, 10.576], [0.725, 3.858, 10.662], [10.291, 7.312, 8.078], [7.688, 7.738, 7.553], [4.943, 3.433, 7.666], [10.092, 2.26, 15.155], [8.811, 6.591, 7.885], [9.366, 3.856, 6.612], [3.839, 0.305, 6.311], [4.014, 8.281, 10.949], [5.399, 0.698, 6.707], [1.249, 3.072, 11.997], [10.02, 6.581, 18.731], [5.942, 8.683, 15.397], [9.842, 7.597, 11.195], [0.014, 6.321, 11.91], [8.693, 3.928, 11.757], [5.242, 8.067, 8.765], [7.239, 4.207, 11.082], [9.321, 5.306, 12.422], [3.756, 8.474, 9.336], [8.5, 3.417, 5.223], [6.584, 8.789, 8.142], [1.922, 1.696, 14.17], [0.324, 7.73, 15.199], [1.533, 9.385, 7.162], [3.312, 3.668, 7.455], [7.314, 9.8, 9.191], [8.717, 2.772, 12.876], [0.505, 9.265, 9.555], [5.182, 1.82, 7.898], [0.944, 1.465, 15.544], [7.779, 3.406, 15.19], [2.011, 3.25, 13.415], [1.046, 8.33, 8.341], [0.659, 9.684, 12.221], [8.27, 9.475, 23.155], [4.772, 0.411, 24.682], [8.301, 6.786, 20.663], [7.016, 3.2, 17.054], [1.175, 6.727, 20.609], [4.601, 5.176, 19.46], [8.159, 9.222, 20.954], [4.722, 9.228, 20.929], [10.042, 2.737, 20.603], [10.017, 5.343, 22.874], [1.265, 4.224, 23.159], [3.02, 0.087, 22.871], [3.018, 5.335, 22.864], [5.4, 2.553, 15.946], [10.02, 0.092, 22.863], [6.364, 6.216, 19.102], [1.246, 5.328, 19.133], [6.52, 6.811, 24.256], [1.268, 0.409, 24.684], [2.953, 9.133, 18.88], [3.81, 2.528, 17.278], [1.265, 2.851, 24.634], [4.522, 0.476, 17.062], [1.17, 5.258, 16.992], [4.764, 2.853, 24.637], [8.373, 5.274, 19.33], [3.017, 2.809, 22.677], [7.303, 3.532, 19.057], [6.786, 2.501, 20.622], [8.267, 5.663, 24.69], [2.583, 8.816, 14.154], [1.065, 1.553, 20.075], [10.079, 9.493, 18.974], [1.293, 9.183, 21.066], [10.018, 8.066, 22.677], [6.518, 8.064, 22.673], [6.457, 7.79, 20.586], [10.019, 6.813, 24.262], [4.769, 5.662, 24.679], [3.074, 6.389, 18.984], [10.02, 2.816, 22.676], [8.346, 4.039, 21.125], [3.02, 6.808, 24.252], [3.019, 8.06, 22.668], [10.02, 1.559, 24.257], [6.52, 0.092, 22.866], [6.52, 1.557, 24.261], [2.774, 2.616, 20.548], [6.056, 0.929, 19.769], [8.27, 0.41, 24.683], [1.269, 9.474, 23.155], [3.019, 1.558, 24.262], [10.042, 8.099, 20.457], [4.772, 3.669, 20.898], [8.268, 8.105, 24.629], [2.935, 7.891, 20.535], [4.768, 8.103, 24.626], [8.271, 2.851, 24.631], [4.768, 4.22, 23.158], [6.52, 5.339, 22.867], [8.269, 4.226, 23.161], [6.303, 6.172, 15.127], [3.455, 3.832, 13.202], [7.986, 5.282, 17.276], [1.271, 8.103, 24.628], [4.77, 9.474, 23.155], [3.46, 1.359, 19.162], [4.691, 10.21, 18.906], [1.271, 5.662, 24.685], [8.544, 1.472, 20.395], [6.514, 2.813, 22.68], [2.82, 3.85, 18.968], [1.101, 6.793, 12.992], [2.611, 6.404, 15.106], [9.251, 9.281, 14.901], [9.756, 6.368, 16.519], [1.367, 0.064, 18.338], [8.052, 10.392, 18.901], [10.068, 4.023, 19.077], [5.188, 3.902, 17.984], [6.313, 8.869, 18.738], [6.618, 7.268, 17.039], [5.904, 0.463, 15.142], [5.294, 4.167, 14.249], [8.515, 8.188, 16.705], [1.825, 1.947, 16.853], [2.725, 10.352, 12.599], [8.094, 0.721, 14.535], [1.298, 4.016, 21.028], [4.706, 6.654, 20.934], [5.903, 2.231, 13.357], [3.418, 4.108, 16.012]]}, "notes_on_the_results": {"known_limit": "Where our DFT code holds a lanthanide's 4f shell in the core, it uses pslibrary's PAW files with an added f projector. That projector was set by agreement with VASP, so a repeat in VASP isn't wholly independent. "}, "run_times": ["melt and quench of 2 cells with the learned potential PET-MAD, 64 runs (164 atoms): 2,102 to 5,793 s each on 4 vCPUs (AMD EPYC, Intel Xeon).", "r²SCAN relaxation in our DFT code, 128 runs (164 atoms): 162 to 1,256 s each on 16 vCPUs (AMD EPYC, Intel Xeon).", "HSE06 single point in our DFT code, 4 runs (164 atoms): 432 to 1,277 s each on 16 vCPUs (AMD EPYC, Intel Xeon)."]}